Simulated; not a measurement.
{"formula": "Ta6MoPd", "space_group": "I4/mmm", "property": "orbital make-up of the electronic states", "method": {"name": "r²SCAN, with Löwdin's projections of the states", "program": "our DFT code", "known_error": "In our tests on 61 crystals, our DFT code and VASP agreed within 0.05 eV on a centre and 1 point on a share nine times in ten, but another choice of orbitals often changes a share by 10 to 60% of itself, and typically moves a centre by 0.1 eV, or by 0.3 for an early metal's d and 0.7 for a metal's p."}, "notes": ["Our DFT code projects the states on free atoms' orbitals, made orthogonal by Löwdin's method, and our own script averages over energy, so counts and shares are approximate.", "A shell's centre is the mean energy of the middle 80% of its filled states, over all its element's atoms, and its marks are the means around their 10% and 90% points. Its count includes its share of the bonds, so a formally empty shell has one too.", "Energies are from the Fermi level, and states are counted down to −12 eV, or −17 for Ta 5d and Mo 4d. A shell may have gaps between its marks, so its centre is a mean and needn't be a level. Weight in a distant band can pull a mark far out, and the centre too.", "Densities of states are of both spins, and are converged to about 5%, except beside narrow peaks and in dips. Those at the Fermi level are averaged over about 0.1 eV, so beside a steep edge they take in its tail.", "The rest of the states lies in shells that aren't named, such as most elements' outer s, or in no orbital, as between the atoms. Most metals' empty p shells aren't projected on, so their neighbours' counts and shares take in part of that weight.", "These states are calculated without spin–orbit coupling, which would split Ta 5d."], "values": {"filled_shells": {"Ta 5d": {"electrons_per_atom": 4.0, "centre_eV": -2.16, "lower_mark_eV": -4.5, "upper_mark_eV": -0.6}, "Mo 4d": {"electrons_per_atom": 5.5, "centre_eV": -2.07, "lower_mark_eV": -4.4, "upper_mark_eV": -0.7}, "Pd 4d": {"electrons_per_atom": 9.0, "centre_eV": -4.3, "lower_mark_eV": -5.1, "upper_mark_eV": -2.2}}, "states_at_the_fermi_level_per_eV_per_atom": 0.5, "mean_states_per_eV_per_atom_in_ranges_from_the_fermi_level": {"−1.5 to 0 eV": 1.06, "−0.3 to 0 eV": 0.56, "0 to 0.3 eV": 0.52, "0 to 1.5 eV": 0.65}, "shares_at_the_fermi_level_percent": {"Ta 5d": 69, "Mo 4d": 10, "Pd 4d": 4, "the rest": 17}, "states_at_the_fermi_level_per_eV_per_atom_of_its_element": {"Ta 5d": 0.46, "Mo 4d": 0.39, "Pd 4d": 0.18}}, "structure": {"cell": {"a": 4.555, "c": 13.317}, "sites": [["Ta", "4e", 0, 0, 0.248], ["Ta", "8g", 0, 0.5, 0.1221], ["Mo", "2a", 0, 0, 0], ["Pd", "2b", 0, 0, 0.5]], "relaxed_in": "r²SCAN", "starting_structure": "a calculated one from the Alexandria database"}, "ground_state": {"method": "r²SCAN", "program": "our DFT code", "energy_above_hull_meV_per_atom": 26, "magnetic_order": "none"}, "notes_on_the_results": {"notes": ["Within 1.5 eV of the Fermi level the density of states, per eV and atom and averaged over about 0.1 eV, is highest (1.49) at the lower end of that range. Within 1.5 eV of the Fermi level it is lowest (0.35) at +1.15 eV."]}, "run_times": {"this_property": ["Our DFT code, r²SCAN single point with density of states (8 atoms, 8×8×8 k-mesh, 15×15×15 k-mesh for the density of states): 20 s on 16 vCPUs (AMD EPYC)."]}}